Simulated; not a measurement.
{"formula": "KCrSe2", "space_group": "R-3m", "property": "Bader charges", "method": {"name": "r²SCAN, with Bader's analysis of the density", "program": "our DFT code", "known_error": "In our tests on over 100 crystals, our DFT code's and VASP's mean charges of an element differed by 0.01 e in the median, and by about 0.3 e at most, in perchlorates, where our DFT code's match a calculation with all the electrons."}, "notes": ["A Bader charge is not an oxidation state: in a salt it's usually smaller, and in an alloy it also counts how the atoms share the space.", "Our own script averages the atoms' charges, and gives any maximum of the density on a bond between two like atoms of a non-metal or metalloid to those atoms.", "The remaining notes are on the crystal's structure and ground state.", "r²SCAN can choose the wrong magnetic order, or give one to a crystal that really has none."], "caution": "The crystal's structure or ground state is in some doubt; see the notes after the results.", "structure": {"cell": {"a": 3.835, "c": 22.163}, "sites": [["K", "3a", 0, 0, 0], ["Cr", "3b", 0, 0, 0.5], ["Se", "6c", 0, 0, 0.2269]], "relaxed_in": "r²SCAN", "starting_structure": "a calculated one from the Alexandria database"}, "values": {"mean_charges_e": {"K": 0.78, "Cr": 1.29, "Se": -1.04}, "mean_basin_volumes_Å3": {"K": 20.8, "Cr": 11.2, "Se": 31.1}}, "ground_state": {"method": "r²SCAN", "program": "our DFT code", "energy_above_hull_meV_per_atom": 0, "magnetic_order": "ferromagnetic", "kind_of_order_is_decided_in_this_method": false}, "notes_on_the_results": {"notes": ["The remaining notes are on the crystal's structure and ground state.", "The magnetic order is undecided, since the lowest states are too close to rank with confidence.", "The gap depends on the order: in r²SCAN and on the same k-points, another state, with opposed spins and no net moment, has a gap that is 0.13 eV wider.", "Without a U, the gap in r²SCAN of a compound with moments on an open d shell can be several times too narrow."]}, "run_times": {"this_property": ["Our DFT code, r²SCAN single point with Bader charges (4 atoms, 400 k-points, spin-polarised): 13 s on 4 vCPUs (AMD EPYC)."]}}